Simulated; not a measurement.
{"material": "amorphous Ti₅₆Al₃₀Ge₁₄ oxide", "family": "optical oxide films and glasses", "design": {"base": "Ti", "second": "Ge", "second_percent": 14, "third": "Al", "third_percent": 30, "fourth": null, "fourth_percent": 0}, "nominal_atomic_percent": {"Al": 10.53, "Ge": 4.91, "O": 64.91, "Ti": 19.65}, "method": "One cell of this glass, which learned potentials quenched from the melt and DFT then relaxed. One cell's values scatter about the glass's. Springs kept the hot anions from pairing. So fast a quench leaves more disorder than a real glass has, and the composition may really crystallise or unmix. VASP then calculated the cells in r²SCAN+rVV10 at one k-point, without spin. A cell counts as relaxed if no force is over 0.15 eV/Å. A learned potential proposes how the ions follow a strain or a field, and directions in which it slides are pinned. That can leave one cell's modulus a fifth too high. The moduli are Voigt's averages, an upper bound. Neighbours are counted within 1.32 times the cation's usual distance to its three nearest anions, and their means are over the cations. The mean bond length averages each kind of bond's median. The formation energy is from the elements' crystals and molecules, whose runs had their own cutoff and k-meshes, with no correction. The electrons' responses are plain r²SCAN's. The spectrum is of independent electrons on a finer mesh, with the empty bands raised by HSE06's shift. Tauc's line is fitted where α is 30,000 to 200,000 per cm, and no gap is given where it ends well below the cells' lowest transitions. The index is at 633 nm, from ε∞ in a finite field, with that spectrum's dispersion.", "check_against_measurements": {"summary": "Against measurements on dense films and bulk glasses of oxides and oxynitrides, this method's mean error, and its root-mean-square error in a change, were: density 1% low and 5% (45 cases); Young's modulus 18% low and 21% (29 cases); index 1% high and 3% (34 cases); dielectric constant κ 3% low and 37% (76 cases); Tauc gap 13% low and 23% (31 cases, and 1 with no value). Over amorphous materials of all sorts, they were 1% high and 2% for 50 bond lengths, and 1% high and 13% for 53 coordination numbers. No formation energy or thermal conductivity was compared.", "properties": {"density": {"bar": "met", "least_change_taken_as_resolved": "12%"}, "Young's modulus": {"bar": "missed, with an error in a change of 21% (23% among films), against a bar of 11% and 64% for predicting no change", "least_change_taken_as_resolved": "26%"}, "refractive index": {"bar": "missed, with an error in a change of 4.1% among films, against a bar of 3.5% and 19% for predicting no change", "least_change_taken_as_resolved": "7%"}, "dielectric constant κ": {"bar": "missed, with an error in a change of 37% (45% among films), against a bar of 15% and 90% for predicting no change", "least_change_taken_as_resolved": "57%"}, "Tauc gap": {"bar": "missed, with an error in a change of 23%, against a bar of 9% and 39% for predicting no change", "least_change_taken_as_resolved": "26%"}, "mean bond length": {"bar": "missed, with an error in a change of 2.7% among films, against a bar of 2% and 22% for predicting no change", "least_change_taken_as_resolved": "4%"}, "mean coordination number": {"bar": "missed, with an error in a change of 13% (15% among films), against a bar of 10% and 69% for predicting no change", "least_change_taken_as_resolved": "17%"}}}, "atoms_in_the_cell": {"Al": 10, "Ge": 5, "O": 63, "Ti": 19}, "density_g_per_cm3": 3.91, "youngs_modulus_gpa": 127.711, "mean_coordination": 5.147, "mean_bond_length_angstrom": 1.896, "formation_energy_ev_per_atom": -3.033, "static_dielectric_constant": 17.558, "refractive_index": 2.122, "tauc_gap_ev": 4.164, "bulk_modulus_gpa": 102.111, "shear_modulus_gpa": 49.441, "electronic_dielectric_constant": 4.3, "hse06_gap_between_levels_at_gamma_ev": 4.226, "failures": [], "structure_from_the_learned_potential": {"cubic_cell_side_angstrom": 10.268, "positions_angstrom": {"Al": [[3.713, 9.371, 6.106], [9.091, 7.332, 2.534], [8.323, 8.099, 5.507], [7.557, 4.913, 5.877], [3.695, 0.943, 4.048], [0.579, 1.999, 8.318], [8.029, 8.855, 8.646], [5.304, 3.573, 0.696], [10.016, 3.508, 0.743], [0.073, 9.627, 7.378]], "Ge": [[8.1, 2.143, 6.971], [1.223, 2.782, 5.169], [4.23, 9.843, 1.568], [5.784, 7.328, 6.858], [6.922, 9.813, 3.455]], "O": [[5.159, 1.403, 7.969], [0.932, 2.651, 1.711], [5.317, 6.083, 7.964], [3.654, 3.304, 6.961], [9.504, 7.911, 4.192], [6.316, 8.692, 7.839], [1.738, 5.383, 7.484], [2.163, 1.43, 4.823], [7.866, 1.009, 3.486], [0.465, 9.719, 5.619], [10.0, 6.416, 8.575], [7.667, 7.599, 9.887], [7.711, 8.706, 2.307], [9.737, 9.356, 9.227], [5.255, 0.06, 3.046], [6.95, 4.628, 10.23], [2.025, 2.745, 9.333], [6.226, 2.048, 0.595], [9.984, 2.499, 4.325], [0.872, 3.161, 6.927], [6.863, 1.63, 5.914], [1.442, 0.512, 7.925], [2.555, 5.572, 9.795], [8.871, 8.61, 7.074], [7.615, 4.686, 4.151], [3.137, 5.857, 2.455], [5.709, 4.294, 2.308], [1.439, 0.306, 0.268], [4.493, 7.816, 5.769], [3.824, 0.338, 10.14], [9.436, 1.111, 7.382], [2.987, 9.325, 4.443], [4.433, 2.689, 4.285], [6.142, 4.043, 6.53], [8.778, 3.67, 6.383], [7.3, 0.17, 9.171], [0.286, 0.016, 2.843], [4.673, 3.896, 9.31], [3.647, 3.261, 1.407], [8.613, 3.141, 1.811], [1.809, 7.25, 4.235], [7.789, 6.295, 1.748], [1.897, 4.262, 4.408], [9.804, 5.153, 0.356], [4.994, 6.599, 0.499], [5.632, 9.214, 0.603], [3.868, 9.402, 7.892], [4.445, 5.585, 4.494], [7.019, 9.131, 5.013], [1.507, 8.365, 7.647], [5.476, 7.532, 2.952], [2.304, 8.024, 9.965], [7.328, 2.71, 8.47], [3.127, 0.832, 2.3], [8.023, 5.284, 8.019], [8.905, 0.745, 1.022], [9.87, 5.79, 5.799], [4.494, 0.593, 5.651], [3.311, 8.369, 1.997], [9.679, 2.634, 9.522], [10.237, 8.016, 1.415], [7.193, 6.701, 5.922], [9.952, 5.694, 2.915]], "Ti": [[4.023, 4.288, 3.417], [1.001, 9.114, 4.142], [2.961, 4.047, 8.395], [5.351, 10.234, 8.878], [10.043, 4.914, 7.304], [7.543, 4.564, 2.455], [8.372, 5.854, 9.832], [5.117, 2.263, 6.203], [7.774, 1.719, 10.079], [0.754, 5.789, 4.264], [10.17, 9.677, 0.752], [2.383, 9.658, 9.053], [1.476, 6.822, 8.662], [6.212, 4.486, 8.361], [3.877, 7.306, 3.757], [6.358, 7.61, 1.25], [2.412, 1.996, 0.94], [3.254, 6.714, 0.822], [9.429, 1.554, 2.878]]}}, "structure_relaxed_by_dft": {"cubic_cell_side_angstrom": 10.269, "positions_angstrom": {"Al": [[3.736, 9.37, 6.112], [9.099, 7.318, 2.551], [8.335, 8.08, 5.513], [7.461, 4.876, 5.77], [3.69, 0.945, 4.061], [0.57, 2.012, 8.301], [8.03, 8.873, 8.644], [5.262, 3.537, 0.7], [10.022, 3.49, 0.741], [0.068, 9.638, 7.373]], "Ge": [[8.099, 2.171, 6.946], [1.216, 2.78, 5.172], [4.218, 9.85, 1.572], [5.798, 7.32, 6.873], [6.91, 9.808, 3.478]], "O": [[5.178, 1.418, 7.974], [0.908, 2.599, 1.706], [5.339, 6.089, 8.004], [3.63, 3.293, 6.966], [9.499, 7.922, 4.19], [6.324, 8.697, 7.851], [1.755, 5.371, 7.497], [2.153, 1.417, 4.848], [7.853, 1.009, 3.479], [0.472, 9.714, 5.619], [10.024, 6.441, 8.595], [7.677, 7.616, 9.894], [7.694, 8.695, 2.316], [9.738, 9.381, 9.22], [5.245, 0.058, 3.054], [6.981, 4.612, 0.01], [2.022, 2.738, 9.333], [6.206, 2.03, 0.587], [9.978, 2.512, 4.314], [0.835, 3.183, 6.917], [6.854, 1.664, 5.886], [1.432, 0.52, 7.931], [2.586, 5.565, 9.796], [8.876, 8.604, 7.079], [7.605, 4.689, 4.066], [3.143, 5.849, 2.462], [5.661, 4.288, 2.291], [1.445, 0.273, 0.268], [4.503, 7.807, 5.781], [3.819, 0.352, 10.145], [9.434, 1.129, 7.351], [3.002, 9.329, 4.457], [4.421, 2.687, 4.287], [6.112, 4.057, 6.557], [8.736, 3.733, 6.356], [7.301, 0.185, 9.168], [0.267, 0.011, 2.837], [4.695, 3.901, 9.314], [3.612, 3.234, 1.39], [8.605, 3.124, 1.783], [1.818, 7.276, 4.209], [7.809, 6.295, 1.733], [1.919, 4.248, 4.398], [9.853, 5.144, 0.384], [5.008, 6.595, 0.518], [5.634, 9.227, 0.6], [3.876, 9.413, 7.896], [4.454, 5.573, 4.509], [7.022, 9.112, 5.034], [1.505, 8.374, 7.65], [5.485, 7.523, 2.955], [2.329, 8.014, 9.955], [7.336, 2.727, 8.465], [3.105, 0.826, 2.317], [8.055, 5.289, 8.1], [8.898, 0.739, 1.011], [9.936, 5.842, 5.809], [4.502, 0.593, 5.654], [3.31, 8.362, 2.005], [9.681, 2.627, 9.519], [10.217, 8.001, 1.4], [7.212, 6.669, 5.936], [9.983, 5.708, 2.934]], "Ti": [[3.984, 4.291, 3.435], [1.014, 9.122, 4.139], [2.966, 4.051, 8.412], [5.359, 10.244, 8.886], [10.007, 4.947, 7.301], [7.487, 4.545, 2.363], [8.427, 5.871, 9.875], [5.101, 2.269, 6.215], [7.775, 1.738, 10.083], [0.797, 5.798, 4.266], [10.16, 9.669, 0.754], [2.378, 9.653, 9.048], [1.507, 6.818, 8.646], [6.251, 4.497, 8.404], [3.907, 7.318, 3.764], [6.383, 7.634, 1.215], [2.397, 1.963, 0.928], [3.265, 6.71, 0.832], [9.421, 1.55, 2.873]]}}, "run_times": ["melt and quench on the learned potential PET-MAD-S 1.6 (with VASP's single points, to correct its pressure), 6 runs (97 to 102 atoms): 7,670 to 9,325 s each on 4 vCPUs (AMD EPYC).", "r²SCAN+rVV10 relaxation in VASP, 6 runs (97 to 102 atoms): 882 to 4,997 s each on 16 vCPUs (AMD EPYC, Intel Xeon).", "r²SCAN response to a field in VASP, 4 runs (97 to 102 atoms): 1,135 to 1,850 s each on 16 vCPUs (AMD EPYC).", "r²SCAN+rVV10 force constants in VASP, 4 runs (97 to 102 atoms): 795 to 1,663 s each on 16 vCPUs (AMD EPYC, Intel Xeon).", "r²SCAN+rVV10 elastic constants in VASP, 5 runs (97 to 102 atoms): 1,374 to 4,908 s each on 16 vCPUs (AMD EPYC, Intel Xeon).", "HSE06 levels in VASP, 4 runs (97 to 102 atoms): 224 to 313 s each on 16 vCPUs (AMD EPYC).", "r²SCAN optical spectrum in VASP, 4 runs (97 to 102 atoms): 551 to 795 s each on 16 vCPUs (AMD EPYC, Intel Xeon).", "r²SCAN+rVV10 elastic constants in VASP, with no result: 8,030 s on 16 vCPUs (AMD EPYC)."]}